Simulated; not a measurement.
{"formula": "K3OAt", "space_group": "Pm-3m", "property": "electric field gradients and quadrupole couplings", "method": {"name": "r²SCAN+rVV10", "program": "dft", "known_error": "In our tests on 74 crystals, 83 quadrupole couplings of various elements lay typically 10% from the measured ones, and within 25% four times in five, though small ones can be far off."}, "notes": ["The gradients are for atoms at rest. Vzz is the tensor's principal value of largest size. A coupling is the size of eQVzz/h, for the isotope's tabulated quadrupole moment Q (Stone, IAEA, INDC(NDS)-0833, 2021).", "Spin–orbit coupling is left out, which can move the gradients at and beside At. In our tests it moved some heavy elements' by next to nothing, and Bi's in Bi₂Se₃ by over half.", "The remaining notes are on the crystal's structure and ground state.", "Nearly all the compounds of At from which the hull is built are copies of like elements' compounds, so a missing competing phase is likelier than usual.", "Spin–orbit coupling, left out unless a result names it, is strong in At. In our r²SCAN tests it raised four astatides' formation energies by 0.2 eV per At atom, lowered KAtF₄'s by as much, and narrowed the astatides' gaps by up to 0.9 eV.", "The gap in r²SCAN+rVV10 is typically 20 to 30% too narrow, by our tests."], "values": {"sites": {"K": {"Vzz_1e21_V_per_m2": -8.36, "asymmetry": 0.0, "Vzz_axis": "along ⟨100⟩ (towards a neighbouring O)", "isotope": "39K", "quadrupole_coupling_size_MHz": 12.2, "highest_NQR_line_MHz": 6.09}, "O": {"Vzz_1e21_V_per_m2": 0.0}, "At": {"Vzz_1e21_V_per_m2": 0.0}}}, "structure": {"cell": {"a": 5.301}, "sites": [["K", "3c", 0, 0.5, 0.5], ["O", "1b", 0.5, 0.5, 0.5], ["At", "1a", 0, 0, 0]], "relaxed_in": "r²SCAN+rVV10", "starting_structure": "a guess, made by putting other elements into another crystal's structure, with its cell estimated from like compounds, by learned potentials and a fit to DFT's volumes"}, "ground_state": {"method": "r²SCAN+rVV10", "program": "dft", "energy_above_hull_meV_per_atom": 0, "magnetic_order": "none"}, "notes_on_the_results": {"notes": ["Among the atoms of K, Vzz lies along 3 different directions."]}, "run_times": {"this_property": ["r²SCAN+rVV10 single point with electric field gradients (5 atoms, 256 k-points): 13 s on 4 vCPUs (Intel Xeon)."]}}